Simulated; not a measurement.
{"formula": "MoPd6Pt2", "space_group": "C2/m", "property": "electric field gradients and quadrupole couplings", "method": {"name": "r²SCAN", "program": "our DFT code", "known_error": "These runs use's own PAW data, which differ from the ground state's."}, "notes": ["The gradients are for atoms at rest. Vzz is the tensor's principal value of largest size. A coupling is the size of eQVzz/h, for the isotope's tabulated quadrupole moment Q (Stone, IAEA, INDC(NDS)-0833, 2021). A site's number counts its element's sites in the structure's order.", "Spin–orbit coupling is left out, which can move the gradients at and beside Pt. In our tests it moved some heavy elements' by next to nothing, and Bi's in Bi₂Se₃ by over half.", "We haven't compared a gradient at Pt with measurement, so the known error doesn't cover it."], "caution": "Some of these results are doubtful; see the notes after them.", "structure": {"cell": {"a": 11.74, "b": 3.889, "c": 6.204, "beta": 108.23}, "sites": [["Mo", "2a", 0, 0, 0], ["Pd", "4i", 0.1111, 0, 0.6724], ["Pd", "4i", 0.2205, 0, 0.3297], ["Pd", "4i", 0.3369, 0, 0.9968], ["Pt", "4i", 0.4473, 0, 0.676]], "relaxed_in": "r²SCAN", "starting_structure": "a guess, made by putting other elements into another crystal's structure, and relaxing or resizing it with learned potentials"}, "values": {"sites": {"Mo": {"Vzz_1e21_V_per_m2": 2.6, "asymmetry": 0.75, "isotope": "95Mo", "quadrupole_coupling_size_MHz": 1.38, "highest_NQR_line_MHz": 0.382}, "Pd1": {"Vzz_1e21_V_per_m2": 4.81, "asymmetry": 0.05, "isotope": "105Pd", "quadrupole_coupling_size_MHz": 76.7, "highest_NQR_line_MHz": 23.0}, "Pd2": {"Vzz_1e21_V_per_m2": 4.68, "asymmetry": 0.13, "isotope": "105Pd", "quadrupole_coupling_size_MHz": 74.7, "highest_NQR_line_MHz": 22.3}, "Pd3": {"Vzz_1e21_V_per_m2": -6.48, "asymmetry": 0.34, "isotope": "105Pd", "quadrupole_coupling_size_MHz": 103, "highest_NQR_line_MHz": 30.3}, "Pt": {"Vzz_1e21_V_per_m2": -8.77, "asymmetry": 0.37, "Vzz_axis": "at 40° to its shortest bond (to Pd)"}}}, "ground_state": {"method": "r²SCAN", "program": "our DFT code", "energy_above_hull_meV_per_atom": 0, "magnetic_order": "none"}, "notes_on_the_results": {"notes": ["By Löwdin's projections in our DFT code, Pt's d orbitals hold 8.94 electrons, and dxy + dx²−y² − (dxz + dyz)/2 − dz² is −0.07, with z along the axis of Vzz. These counts move charge from anions to cations, so they compare only between sites with like neighbours, and to about 0.03 electron. A positive imbalance makes Vzz more positive, but uneven p orbitals, which aren't counted, often outweigh it.", "The gradient at Pd1, Pd2, Pd3 and Pt is what is left of large parts that cancel. In our repeats of gradients over 0.3 × 10²¹ V/m² that passed our other checks, our DFT code's and VASP's sizes differed by over a quarter at 3 of 36 sites of Pd.", "At Mo, Pd1, Pd2 and Pd3, a coarser mesh of k-points may change the gradient by up to a quarter, or by 0.04 × 10²¹ V/m² where it is small."]}, "run_times": {"this_property": ["Our DFT code, r²SCAN single point with electric field gradients (9 atoms, 3,159 k-points): 50 s on 16 vCPUs (Intel Xeon).", "Our DFT code, r²SCAN single point with electric field gradients on a coarser k-mesh as a check (9 atoms, 1,470 k-points): 3.1 min on 4 vCPUs (Intel Xeon).", "Our DFT code, r²SCAN single point (9 atoms, 720 k-points): 19 s on 16 vCPUs (AMD EPYC).", "Together these used 31 vCPU-minutes."]}}